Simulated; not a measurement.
{"formula": "Sc6Sn5", "space_group": "Ibam", "property": "Bader charges", "method": {"name": "r²SCAN, with Bader's analysis of the density", "program": "our DFT code", "known_error": "In our tests on over 100 crystals, our DFT code's and VASP's mean charges of an element differed by 0.01 e in the median, and by about 0.3 e at most, in perchlorates, where our DFT code's match a calculation with all the electrons."}, "notes": ["Sites are numbered by element in the order of the structure's list, and are given only where an element's atoms differ by 0.05 e or more.", "A Bader charge is not an oxidation state: in a salt it's usually smaller, and in an alloy it also counts how the atoms share the space.", "Our own script averages the atoms' charges, and gives any maximum of the density on a bond between two like atoms of a non-metal or metalloid to those atoms.", "Electrons between the atoms, as in an electride, count as an atom's unless the density has a maximum there.", "The values leave out spin–orbit coupling."], "structure": {"cell": {"a": 8.852, "b": 19.078, "c": 6.089}, "sites": [["Sc", "8g", 0, 0.3061, 0.25], ["Sc", "8j", 0.1153, 0.1417, 0], ["Sc", "8j", 0.238, 0.4388, 0], ["Sn", "4a", 0, 0, 0.25], ["Sn", "8j", 0.0969, 0.5728, 0], ["Sn", "8j", 0.1963, 0.7924, 0]], "relaxed_in": "r²SCAN", "starting_structure": "a calculated one from the Materials Project"}, "values": {"mean_charges_e": {"Sc": 1.44, "Sn": -1.73}, "charges_of_unlike_sites_e": {"Sc1": 1.39, "Sc2": 1.47, "Sc3": 1.46, "Sn1": -1.54, "Sn2": -1.54, "Sn3": -2.0}, "mean_basin_volumes_Å3": {"Sc": 13.0, "Sn": 35.9}}, "ground_state": {"method": "r²SCAN", "program": "our DFT code", "energy_above_hull_meV_per_atom": 0, "magnetic_order": "none"}, "run_times": {"this_property": ["Our DFT code, r²SCAN single point with Bader charges (22 atoms, 200 k-points): 26 s on 16 vCPUs (AMD EPYC)."]}}